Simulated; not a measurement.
{"formula": "HfZnGe", "space_group": "P4/nmm", "property": "optical response and colour of a metal", "method": {"name": "r²SCAN", "program": "dft", "known_error": "In our tests on 21 metals, its reflectance near 633 nm missed the measured one by 4 percentage points in the median, but by 19 to 28 in copper, TiN and AuAl₂, and in an earlier test by 38 in VN."}, "notes": ["The spectrum is that of independent particles, without local fields or spin–orbit coupling. The free electrons' damping isn't calculated, but taken as 0.1 eV. The transitions between bands are smeared by 0.1 eV, and their lifetimes, which would smooth peaks and dips, are left out.", "A reflectance is a flat surface's at normal incidence, and the colour is that of its mirror reflection in daylight. They and ε are means over polarisations. The film is free-standing and has that mean ε, and the sunlight is AM1.5G. The sphere is far smaller than the wavelength, and a value for a range is a mean over photon energy. The dip is the lowest clear local minimum from 390 to 750 nm, and its place is only rough.", "The lowest plasmon is taken as the first energy at which ε₁ rises through zero with an ε₂ under 2, or under 5 if that zero is sharp. The strongest peak of energy loss can lie far higher. Over 8 eV ε₁ often grazes zero, so the plasmon can be many eV wide, and another zero could have counted. Its energy hasn't been tested against measurement."], "caution": "The crystal's structure or ground state is in some doubt; see the notes after the results.", "values": {"unscreened_plasma_energy_of_free_electrons_eV": 3.69, "least_unscreened_plasma_energy_over_polarisations_eV": 3.18, "polarisation_of_plasmon_and_onset": "along c", "lowest_plasmon_eV": 17.41, "interband_onset_eV": null, "reflectance_percent": {"450 nm": 56, "550 nm": 50, "633 nm": 48, "650 nm": 48}, "permittivity_at_633_nm": {"ε1": 8.9, "ε2": 19}, "dip_in_reflectance": {"wavelength_nm": 650, "reflectance_percent": 48}, "interband_ε2": {"0.5 eV": 44, "0.75 eV": 37, "1 eV": 30, "1.25 eV": 26, "1.5 eV": 23, "2 eV": 19, "3 eV": 19, "5 eV": 14}, "colour_CIELAB": {"L*": 76, "a*": 0, "b*": -5, "C*": 5}, "sunlight_absorbed_by_an_opaque_piece_percent": 46, "daylight_through_a_10_nm_film_percent": 21, "width_of_hyperbolic_range_eV": 0.0, "absorption_of_a_small_sphere_in_water_um2_per_um3": {"400 to 700 nm": 10, "700 to 1350 nm": 5.2}, "mean_interband_ε2_from_800_to_2500_nm": 31}, "structure": {"origin_choice": 2, "cell": {"a": 3.782, "c": 7.046}, "sites": [["Hf", "2c", 0.25, 0.25, 0.3511], ["Zn", "2a", 0.75, 0.25, 0], ["Ge", "2c", 0.25, 0.25, 0.7355]], "relaxed_in": "r²SCAN", "starting_structure": "a calculated one from the Alexandria database"}, "ground_state": {"method": "r²SCAN", "program": "dft", "energy_above_hull_meV_per_atom": 53, "magnetic_order": "none"}, "notes_on_the_results": {"notes": ["The free electrons' plasma energy is 3.69 eV (3.2 across c and 4.5 along c). The plasmon is given for light polarised along c, where the crystal conducts best. That polarisation's ε₁ first rises through zero at 1.05 eV, but with an ε₂ of 22 that is too damped to count as a plasmon. The lowest zero that is sharp, or has little loss, is the plasmon at 17.41 eV.", "Up to 8 eV, the mean ε₂ of the transitions between bands has a local peak of 25 at 2.6 eV. For light polarised along c, the ε₂ of the transitions between bands is already over 1 at 0.3 eV, the lowest energy that is looked at, so no onset is given. A clear window, in which it stays under 1 just above the plasmon, is looked for only where the plasmon lies under 5 eV.", "At 633 nm, depending on the polarisation, it reflects 49% across c and 45% along c, a contrast of 5 points by the unrounded values.", "The absorption of a small sphere of it in water has no strong, clear peak between 0.5 and 5 eV, but rises to 38 μm² per μm³ by 5 eV. The sphere's plasmon needs ε₁ near −3.5 and a small ε₂.", "From 0.54 eV to 1.04 eV, ε₁ is negative for one polarisation and positive for another, and that is the widest of several such stretches. But to count as hyperbolic it has to be larger in size than ε₂ in both, and no such range is 0.05 eV wide. Within that stretch it comes nearest at 0.97 eV, where ε is 5.0 + 37i across c and −3.1 + 23i along c.", "The remaining notes are on the crystal's structure and ground state.", "The crystal's relaxation began in space group P2_1/m with 6 atoms in the primitive cell, and ended within 0.03 Å of the higher symmetry of space group P4/nmm.", "Another structure of this formula, one built by analogy with a form of HfCuGe, in space group I4/mmm, lies 53 meV per atom below the crystal."]}, "run_times": {"this_property": ["r²SCAN single point with independent-particle optics (6 atoms, 576 k-points, 95 bands, k·p interpolation between the k-points): 76 s on 4 vCPUs (Intel Xeon)."]}}